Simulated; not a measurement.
{"formula": "Ru6Al5Si", "space_group": "Cmmm", "property": "Mössbauer parameters", "of": {"nucleus": "99Ru"}, "method": {"name": "r²SCAN", "program": "dft", "known_error": "In our tests its isomer shifts missed 11 measured ones by 0.06 mm/s on average, of a range of 1.9."}, "notes": ["The parameters are for atoms at rest. Velocities are for the γ ray of 89.4 keV. The coupling is eQVzz, for the excited level's tabulated quadrupole moment Q of +231 mb (Stone, IAEA, INDC(NDS)-0833, 2021). A site's number counts its element's sites in the structure's order.", "The isomer shift is against Ru metal, from the density at the nucleus by a straight line that is fitted to the measured shifts of 11 sites. Four of those are complex ions, which we calculated in salts of our own choice. We haven't compared this nucleus's calculated couplings with measured ones."], "structure": {"cell": {"a": 4.194, "b": 12.587, "c": 5.936}, "sites": [["Ru", "4k", 0, 0, 0.2592], ["Ru", "8n", 0, 0.3369, 0.2526], ["Al", "2b", 0.5, 0, 0], ["Al", "4i", 0, 0.1666, 0], ["Al", "4j", 0, 0.1706, 0.5], ["Si", "2c", 0.5, 0, 0.5]], "relaxed_in": "r²SCAN", "starting_structure": "a calculated one from the Alexandria database"}, "values": {"sites": {"Ru1": {"isomer_shift_mm_per_s": -0.4, "quadrupole_coupling_mm_per_s": 0.09, "Vzz_1e21_V_per_m2": 1.1, "asymmetry": 0.22, "Vzz_axis": "along c"}, "Ru2": {"isomer_shift_mm_per_s": -0.39, "quadrupole_coupling_mm_per_s": -0.08, "Vzz_1e21_V_per_m2": -1.08, "asymmetry": 0.65, "Vzz_axis": "at 77° to its shortest bond (to Si)"}}, "mean_isomer_shift_mm_per_s": -0.39}, "ground_state": {"method": "r²SCAN", "program": "dft", "energy_above_hull_meV_per_atom": 0, "magnetic_order": "none"}, "notes_on_the_results": {"notes": ["At Ru1, a coarser mesh of k-points changes the quadrupole coupling by 0.01 mm/s.", "By Löwdin's projections, Ru1's d orbitals hold 7.59 electrons, and dxy + dx²−y² − (dxz + dyz)/2 − dz² is 0.00, with z along the axis of Vzz; Ru2's d orbitals hold 7.62 electrons, and dxy + dx²−y² − (dxz + dyz)/2 − dz² is −0.02, with z along the axis of Vzz. These counts move charge from anions to cations, so they compare only between sites with like neighbours, and to about 0.03 electron. A positive imbalance makes Vzz more positive, but uneven p orbitals, which aren't counted, often outweigh it."]}, "run_times": {"this_property": ["r²SCAN single point with electric field gradients (12 atoms, 1,200 k-points): 12 s on 16 vCPUs (AMD EPYC).", "r²SCAN single point with electric field gradients (12 atoms, 540 k-points): 24 s on 4 vCPUs (AMD EPYC).", "r²SCAN single point (12 atoms, 540 k-points): 27 s on 4 vCPUs (AMD EPYC).", "Together these used 6.6 vCPU-minutes."]}}